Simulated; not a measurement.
{"formula": "Tl2Cu(SeO4)2·6H2O", "space_group": "P2_1/c", "property": "relaxed structure and formation energy", "method": {"name": "r²SCAN", "program": "our DFT code", "known_error": "On oxides and halides in our tests, it missed measured formation enthalpies by 0.07 eV per atom and volumes by 1% on average. Its competing phases and elements may have used any of our builds. Put on one zero, their energies agreed within 0.13 meV per atom in nine of ten, but about one magnetic run in fifty ended in another state."}, "notes": ["A learned potential took the relaxation's first steps, and DFT finished it. No distortion of lower symmetry was looked for, except any that an order of spins or orbitals brings, so the crystal may be unstable against one.", "The values with spin–orbit coupling rest on a further run, with no atom moved and the spins started along c. All the others leave it out. In our tests on six compounds, our DFT code and VASP differed by 0.01 eV per atom on average in the coupling's effect on the formation energy.", "The hull is built from a list of measured and predicted phases of these elements, in the same method. Most of those were relaxed by a learned potential and then loosely by DFT, which in a few left the potential's cell as it was.", "In our tests the cohesive energies of 22 transition metals missed by 0.4 eV per atom on average, and a compound carries its elements' errors in proportion.", "Without spin–orbit coupling, which lowers free atoms of Tl, Pb, Bi and Po, the cohesive energy is too high.", "The formation energy leaves out zero-point energy, which matters with so much hydrogen.", "A label such as H1 counts that element's sites, in the structure's order.", "Our list of phases has no other structure of this formula, so none was compared.", "r²SCAN binds monovalent Cu in oxides too weakly against divalent Cu and the metal, by about 0.1 eV for each Cu atom in our test against measurement. So it makes Cu₂O unstable against CuO and Cu, though the real one is stable.", "r²SCAN can choose the wrong magnetic order, or give one to a crystal that really has none."], "caution": "Some of these results are doubtful; see the notes after them.", "structure": {"cell": {"a": 6.3, "b": 12.478, "c": 9.357, "beta": 104.55}, "sites": [["Tl", "4e", 0.3458, 0.1502, 0.6272], ["Cu", "2a", 0, 0, 0], ["H", "4e", 0.0105, 0.1905, 0.8328], ["H", "4e", 0.0707, 0.6011, 0.785], ["H", "4e", 0.0873, 0.1211, 0.2305], ["H", "4e", 0.3137, 0.636, 0.5332], ["H", "4e", 0.3101, 0.0861, 0.1922], ["H", "4e", 0.3257, 0.5559, 0.4046], ["Se", "4e", 0.2719, 0.6364, 0.1067], ["O", "4e", 0.031, 0.6706, 0.1332], ["O", "4e", 0.0388, 0.1166, 0.8076], ["O", "4e", 0.1564, 0.1071, 0.1489], ["O", "4e", 0.2424, 0.5657, 0.955], ["O", "4e", 0.2837, 0.5613, 0.4993], ["O", "4e", 0.4078, 0.5614, 0.2462], ["O", "4e", 0.4179, 0.7451, 0.0994]], "relaxed_in": "r²SCAN", "before_relaxation": {"source": "a calculated one from the Materials Project", "space_group": "P2_1/c", "cell": {"a": 6.41, "b": 12.841, "c": 9.507, "beta": 104}, "sites": [["Tl", "4e", 0.3451, 0.1407, 0.6207], ["Cu", "2a", 0, 0, 0], ["H", "4e", 0.0088, 0.187, 0.8365], ["H", "4e", 0.0716, 0.6003, 0.7814], ["H", "4e", 0.0892, 0.123, 0.2303], ["H", "4e", 0.3099, 0.6345, 0.533], ["H", "4e", 0.3113, 0.0868, 0.1922], ["H", "4e", 0.3197, 0.5583, 0.4003], ["Se", "4e", 0.2667, 0.642, 0.1072], ["O", "4e", 0.0246, 0.6746, 0.1341], ["O", "4e", 0.0359, 0.1143, 0.8101], ["O", "4e", 0.1583, 0.1063, 0.1496], ["O", "4e", 0.2395, 0.5723, 0.9555], ["O", "4e", 0.2786, 0.5621, 0.4955], ["O", "4e", 0.4028, 0.5666, 0.2447], ["O", "4e", 0.4123, 0.7495, 0.1004]]}}, "values": {"formation_energy_eV_per_atom": -0.959, "energy_above_hull_meV_per_atom": 0, "cohesive_energy_eV_per_atom": 3.57, "band_gap_eV": 1.53, "gap_is_direct": false, "least_direct_gap_eV": 1.55, "density_g_per_cm3": 4.04, "volume_Å3_per_atom": 11.48, "magnetic_order": "ferromagnetic", "kind_of_order_is_decided_in_this_method": false, "net_moment_μB_per_formula_unit": 1.0, "formation_energy_with_spin_orbit_eV_per_atom": -0.946, "band_gap_with_spin_orbit_eV": 1.52, "dimensions_of_bonding": 3, "is_polar": false, "nearest_neighbours_Å": {"H–O": 0.98, "Se–O": 1.64, "Cu–O": 1.95, "Tl–O": 2.86}, "neighbours": {"Tl": "8 O at 2.86 to 3.28 Å [2 more O at 3.74 to 3.85 Å]", "Cu": "6 O (2 at 1.95, 2 at 2.00 and 2 at 2.37 Å) [CuO₆ octahedron, uneven bonds]", "H1 and H5": "1 O at 0.98 to 0.99 Å, facing 1 O at 1.75 to 1.79 Å (O–H···O 173 to 175°)", "H2, H3, H4 and H6": "1 O at 0.98 to 0.99 Å, facing 1 O at 1.68 to 1.74 Å (O–H···O 168 to 174°)", "Se": "4 O (1 at 1.64, 2 at 1.65 and 1 at 1.66 Å) [SeO₄ tetrahedron]", "O1 and O6": "1 Se at 1.65 to 1.66 Å and 1 Tl at 2.86 to 2.95 Å (Se–O–Tl 103 to 116°)", "O2": "2 H at 0.98 Å (106° apart), 1 Cu at 2.37 Å and 1 Tl at 2.90 Å (Cu–O–Tl 138°)", "O3": "2 H at 0.98 and 0.99 Å (108° apart), 1 Cu at 2.00 Å and 1 Tl at 3.28 Å (Cu–O–Tl 134°)", "O4 and O7": "1 Se at 1.64 to 1.65 Å and 2 Tl at 2.93 to 3.12 Å", "O5": "2 H at 0.99 Å (106° apart) and 1 Cu at 1.95 Å"}, "shortest_distances_of_other_pairs_Å": {"Tl–Se": 3.61}, "lowest_mixture_of_other_formulas": [{"formula": "CuSeO4·5H2O", "space_group": "P-1", "share_of_atoms": 0.677, "formation_energy_eV_per_atom": -0.954, "structure_is_from": "the Materials Project"}, {"formula": "Tl2SeO4", "space_group": "P2_12_12_1", "share_of_atoms": 0.226, "formation_energy_eV_per_atom": -0.91, "structure_is_from": "the Materials Project"}, {"formula": "H2O", "space_group": "Cmc2_1", "share_of_atoms": 0.097, "formation_energy_eV_per_atom": -1.045, "structure_is_from": "the Materials Project"}], "energy_above_that_mixture_meV_per_atom": -6}, "measured": ["Measured: density 3.94 g/cm³ (monoclinic, single crystal)."], "notes_on_the_results": {"notes": ["The lowest orders that were compared lie within 1 meV per magnetic atom of each other, so in this method the crystal would order only below about 10 K, if at all, unless other pairs of spins couple more strongly.", "Through its 8 O, Tl shares edges with 1 Tl and 2 Se, and corners with 2 Tl, 2 Cu and 2 Se. Through its 6 O, Cu shares corners with 4 Tl. Through its 4 O, Se shares edges with 2 Tl, and corners with 2 Tl.", "The formation energy is relative to hcp Tl, fcc Cu, H₂ molecules, trigonal Se and O₂ molecules.", "The relaxed crystal is itself among the listed phases, one from the Materials Project, and the Materials Project or the COD lists a sample in its space group.", "The magnetic order is undecided, since the lowest states are too close to rank with confidence.", "The band gap is indirect, from the zone-boundary point k = (0.5, 0, 0) to Γ. Both edges of the gap belong to the minority spin. The least direct gap within one spin lies at Γ. Here k is in the reciprocal axes of the conventional cell.", "Without a U, the gap in r²SCAN of a compound with moments on an open d shell can be several times too narrow."]}, "run_times": {"relaxation_and_ground_state": ["The learned potential PET-MAD, first guess at the structure, which DFT may not use (62 atoms): 26 s on 4 vCPUs (AMD EPYC).", "Our DFT code, r²SCAN single point, 10 runs: from 10 s (62 atoms, 12 k-points, light settings) to 34 s (124 atoms, 6 k-points, spin-polarised, light settings) on 16 vCPUs, summing to 3.1 min.", "Our DFT code, r²SCAN relaxation, 3 runs (62 atoms, spin-polarised): from 36 s to 2.3 min (both of those: 63 k-points, 2 steps) on 16 vCPUs, summing to 3.8 min.", "Our DFT code, r²SCAN single point with band energies, 3 runs (62 atoms, spin-polarised): from 35 s (12 k-points, bands at 13 k-points) to 2.6 min (63 k-points, bands at 69 k-points) on 16 vCPUs (Intel Xeon), summing to 5.0 min.", "Our DFT code, r²SCAN+SOC single point with band energies (62 atoms, 12 k-points, bands at 13 k-points): 1.7 min on 16 vCPUs (Intel Xeon).", "Together these used 3.7 vCPU-hours."]}}